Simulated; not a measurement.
{"material": "amorphous Al₀.₉Hf₀.₁O₁.₅₅ on monolayer MoTe₂", "family": "amorphous insulators on monolayer channels", "design": {"channel": "MoTe2", "host": "Al", "guest": "Hf", "share": 0.1, "nitrogen": 0}, "what": "one periodic stack of amorphous Al₀.₉Hf₀.₁O₁.₅₅ and monolayer MoTe₂, with two interfaces", "formula": "Al58Hf6Mo12H8O103Te24", "method": "A stack is periodic, with one perfect trigonal prismatic sheet of 12 formula units between the two faces of a film of the insulator. The film was melted and quenched alone by the learned potential PET-MAD, with every mass set to 25 u, and four hydrogens on each face, which extra anions balance (two H₂O in an oxide). Restraints kept it within 21 Å, the anions apart, and each hydrogen on an anion near its face. That potential, with D3's dispersion, laid the sheet on the film and set the stack's height. Then r²SCAN+rVV10 relaxed its atoms for up to about eight steps at Γ, and r²SCAN at one other k-point lined up the sheet and the film's middle by the potentials at their atoms. The insulator's edges are medians over 6 cells of the glass alone, which PET-MAD quenched and r²SCAN relaxed. They are from PBE0 with 1/ε∞ of exact exchange, in one snapshot of PET-MAD's zero-point and 300 K vibrations. The sheet is cut from the 2H crystal, as r²SCAN+rVV10 relaxes that. Its edges are the free sheet's in HSE06, each moved as spin–orbit coupling moves r²SCAN's. The code is our DFT code, but for the crystal, the spin–orbit shifts and the glass's ε∞, which are VASP's.", "check_against_measurements": {"summary": "This method failed its check, against 20 barriers for holes by photoemission on MoS₂ and WS₂ of one or more layers. A change of insulator was 1.31 eV off (root mean square), where 0.5 was allowed and predicting no change gives 1.28. The values were 1.0 eV off, and the worst, one each of TiO₂ and ZnO, 2.5 eV. Three changes of channel on silica were 0.95 eV off, against 0.57. Six conduction edges by internal photoemission were from 0.4 eV too low to 1.4 eV too high. These figures are from before hydrogen was tethered to the anions in the melt. The channel's gap, which the barrier for electrons subtracts, is unchecked, as are the density, the permittivity and the bonds.", "properties": {}}, "caveats": ["The barriers rest on the dipoles of the film's faces, which the potential and the assumed amount of hydrogen set, and the standard errors leave that out. The potential feels no long-range field, and nothing keeps a film unpolarised. So a stack's barriers are for the film's middle, between faces whose own can differ by 2 eV. An insulator that is grown on a sheet may meet it quite differently, and its screening of the sheet's gap isn't included.", "A stack has a gap if r²SCAN gives it over 0.3 eV at its one k-point. The others are averaged in, and the mean is unsound if they are the majority.", "By our own rule, a cell is partly crystallised if its cations' strongest Bragg peak is over half a perfect crystal's. Glassy ones have 0.15 to 0.4 of it, and some lie between.", "The hybrid's gaps of these glasses can miss those of real films by about 2 eV either way. Silica's is 9.9 eV against a measured 8.9 (Afanas'ev and Stesmans, 2000).", "The quick quench leaves defects in some films, such as molecules of water, or silicon with under four anions."], "this_stack": {"electron_barrier_ev": 1.489, "hole_barrier_ev": 4.243, "r2scan_gap_at_one_k_point_ev": 1.529}, "mean_of_all_stacks": {"electron_barrier_ev": 1.473, "hole_barrier_ev": 4.26, "percent_with_a_gap": 100.0}, "partly_crystallised": false, "strongest_bragg_peak_of_the_cations": 0.251, "closest_pair_across_without_hydrogen": {"atoms": "Te–O", "angstrom": 3.05}, "hydrogens_on_no_anion": 0, "oxygens_with_two_or_more_hydrogens": 0, "quench_ps": 14.4, "structure_from_learned_potential": {"lattice_angstrom": [[12.271, 0.0, 0.0], [-6.135, 10.627, 0.0], [0.0, 0.0, 26.987]], "sites_fractional": [["Mo", 0.1757, 0.6586, 0.063], ["Te", 0.8424, 0.3238, 0.9972], ["Te", 0.8422, 0.3245, 0.1295], ["Mo", 0.3434, 0.9925, 0.061], ["Te", 0.0089, 0.6576, 0.9964], ["Te", 0.0096, 0.6599, 0.1295], ["Mo", 0.1763, 0.1582, 0.0628], ["Te", 0.8428, 0.8256, 0.9959], ["Te", 0.8435, 0.8238, 0.13], ["Mo", 0.3435, 0.4913, 0.0631], ["Te", 0.008, 0.1567, 0.9973], ["Te", 0.0098, 0.1567, 0.1299], ["Mo", 0.5089, 0.8238, 0.063], ["Te", 0.1764, 0.4912, 0.9973], ["Te", 0.1772, 0.4926, 0.1297], ["Mo", 0.51, 0.325, 0.0628], ["Te", 0.175, 0.9919, 0.9955], ["Te", 0.1778, 0.9914, 0.128], ["Mo", 0.6777, 0.6588, 0.0623], ["Te", 0.3429, 0.3246, 0.9963], ["Te", 0.3431, 0.324, 0.1294], ["Mo", 0.8418, 0.9897, 0.0635], ["Te", 0.5095, 0.6576, 0.9962], ["Te", 0.5111, 0.6568, 0.1289], ["Mo", 0.6754, 0.1569, 0.0633], ["Te", 0.3425, 0.8232, 0.9958], ["Te", 0.3415, 0.8267, 0.1282], ["Mo", 0.8427, 0.4917, 0.0633], ["Te", 0.5116, 0.1595, 0.9956], ["Te", 0.5077, 0.1567, 0.1289], ["Mo", 0.009, 0.8252, 0.0625], ["Te", 0.6768, 0.4912, 0.9962], ["Te", 0.6764, 0.4926, 0.1296], ["Mo", 0.0094, 0.3243, 0.0636], ["Te", 0.6754, 0.9899, 0.9966], ["Te", 0.6752, 0.9901, 0.13], ["O", 0.3029, 0.1018, 0.3552], ["O", 0.2866, 0.8566, 0.5212], ["O", 0.736, 0.0777, 0.8698], ["Al", 0.137, 0.6267, 0.6532], ["Al", 0.8766, 0.2761, 0.4222], ["O", 0.9594, 0.0515, 0.273], ["O", 0.8332, 0.0131, 0.3602], ["O", 0.5215, 0.3162, 0.4339], ["Al", 0.8879, 0.981, 0.7012], ["O", 0.8086, 0.2113, 0.5856], ["O", 0.7583, 0.5801, 0.7213], ["Al", 0.9147, 0.6225, 0.7188], ["O", 0.4588, 0.3796, 0.7302], ["O", 0.2878, 0.085, 0.505], ["O", 0.6212, 0.6119, 0.7777], ["O", 0.8251, 0.9841, 0.6449], ["Al", 0.6977, 0.5783, 0.3951], ["Al", 0.467, 0.7454, 0.2836], ["O", 0.635, 0.6605, 0.6662], ["Hf", 0.8782, 0.2374, 0.8524], ["O", 0.4636, 0.5476, 0.4459], ["O", 0.6891, 0.7158, 0.3758], ["Al", 0.4089, 0.9306, 0.7979], ["O", 0.4017, 0.9677, 0.6181], ["O", 0.9783, 0.3033, 0.7076], ["O", 0.7461, 0.2973, 0.4415], ["Al", 0.1967, 0.8619, 0.7177], ["Al", 0.0309, 0.842, 0.5593], ["O", 0.61, 0.9162, 0.4797], ["Al", 0.5775, 0.5928, 0.6087], ["O", 0.1419, 0.5955, 0.5058], ["O", 0.4301, 0.7573, 0.2234], ["Al", 0.0698, 0.2591, 0.6696], ["O", 0.3542, 0.3356, 0.3074], ["Al", 0.2719, 0.5537, 0.7547], ["Al", 0.1373, 0.242, 0.4264], ["Al", 0.1544, 0.9892, 0.3747], ["Al", 0.8544, 0.8923, 0.5193], ["Al", 0.811, 0.0658, 0.5963], ["O", 0.2437, 0.1794, 0.7795], ["O", 0.8079, 0.7745, 0.2782], ["Al", 0.6144, 0.4747, 0.7544], ["O", 0.2342, 0.3294, 0.6611], ["O", 0.3161, 0.4922, 0.3526], ["O", 0.0274, 0.9389, 0.512], ["O", 0.6579, 0.3058, 0.6177], ["O", 0.2545, 0.6871, 0.6039], ["O", 0.5214, 0.6293, 0.2902], ["O", 0.193, 0.9484, 0.4337], ["Al", 0.6548, 0.232, 0.6752], ["Al", 0.5762, 0.8421, 0.5379], ["O", 0.5588, 0.473, 0.3604], ["O", 0.4134, 0.7281, 0.5254], ["Al", 0.5937, 0.2446, 0.4653], ["O", 0.173, 0.95, 0.5911], ["O", 0.2703, 0.8186, 0.7672], ["Al", 0.3462, 0.4152, 0.7079], ["Al", 0.4331, 0.3861, 0.459], ["O", 0.9968, 0.206, 0.8038], ["O", 0.6321, 0.9604, 0.5833], ["Al", 0.5172, 0.7086, 0.6775], ["O", 0.1234, 0.1766, 0.487], ["Al", 0.2538, 0.1035, 0.5659], ["O", 0.1769, 0.4006, 0.444], ["Al", 0.3442, 0.6267, 0.5779], ["O", 0.8634, 0.2817, 0.3574], ["O", 0.8247, 0.3761, 0.8467], ["Al", 0.7847, 0.3672, 0.7767], ["O", 0.8081, 0.5329, 0.3941], ["O", 0.4125, 0.0723, 0.8007], ["Al", 0.63, 0.9478, 0.7228], ["O", 0.1609, 0.5667, 0.8099], ["O", 0.1676, 0.5899, 0.7165], ["O", 0.6421, 0.3072, 0.5255], ["O", 0.8229, 0.8952, 0.4532], ["O", 0.0887, 0.2429, 0.3608], ["O", 0.4935, 0.6783, 0.6067], ["O", 0.9723, 0.4327, 0.445], ["O", 0.2769, 0.0259, 0.7057], ["O", 0.561, 0.9613, 0.7785], ["O", 0.0345, 0.3228, 0.5289], ["O", 0.7935, 0.0268, 0.7379], ["Al", 0.1431, 0.0431, 0.4709], ["O", 0.7358, 0.1072, 0.3011], ["Al", 0.1152, 0.6486, 0.768], ["O", 0.2257, 0.3863, 0.7539], ["Al", 0.9521, 0.4308, 0.6929], ["O", 0.3726, 0.8679, 0.4336], ["O", 0.0443, 0.9, 0.3328], ["O", 0.3622, 0.7467, 0.3253], ["O", 0.5004, 0.1866, 0.693], ["O", 0.9337, 0.1756, 0.4365], ["O", 0.9394, 0.5127, 0.7598], ["O", 0.6418, 0.081, 0.6746], ["O", 0.0341, 0.1343, 0.7151], ["Hf", 0.4467, 0.2664, 0.3602], ["Al", 0.3798, 0.0784, 0.6533], ["Al", 0.6172, 0.9452, 0.8404], ["O", 0.4307, 0.3522, 0.5216], ["O", 0.6582, 0.5412, 0.5675], ["Al", 0.1326, 0.2232, 0.7709], ["O", 0.6355, 0.0671, 0.3862], ["O", 0.3079, 0.6471, 0.4304], ["O", 0.004, 0.2167, 0.6103], ["O", 0.2717, 0.4688, 0.5674], ["Al", 0.4532, 0.4959, 0.3256], ["O", 0.0705, 0.0572, 0.4115], ["O", 0.0088, 0.3244, 0.903], ["O", 0.9698, 0.5769, 0.6676], ["O", 0.5554, 0.8362, 0.3944], ["Hf", 0.9244, 0.1715, 0.3164], ["O", 0.8066, 0.2348, 0.7834], ["O", 0.8745, 0.5705, 0.4964], ["Al", 0.2917, 0.3591, 0.5987], ["Hf", 0.6346, 0.7553, 0.4454], ["Al", 0.3247, 0.9749, 0.4732], ["O", 0.0564, 0.4503, 0.6369], ["O", 0.6336, 0.355, 0.779], ["Al", 0.2412, 0.8341, 0.5927], ["O", 0.3829, 0.5726, 0.701], ["O", 0.8921, 0.0415, 0.5449], ["O", 0.455, 0.4319, 0.6183], ["O", 0.3868, 0.1788, 0.6045], ["Al", 0.7229, 0.7123, 0.7235], ["Al", 0.8502, 0.4734, 0.4419], ["Al", 0.297, 0.7337, 0.4864], ["O", 0.1914, 0.2025, 0.5758], ["Al", 0.319, 0.5118, 0.418], ["Al", 0.0512, 0.1856, 0.5434], ["Al", 0.2161, 0.3414, 0.3235], ["Al", 0.9613, 0.8927, 0.281], ["Al", 0.9786, 0.3435, 0.5872], ["O", 0.0666, 0.7227, 0.5683], ["O", 0.6265, 0.8123, 0.8417], ["O", 0.1003, 0.3233, 0.2772], ["O", 0.0514, 0.7473, 0.746], ["O", 0.3929, 0.6417, 0.7961], ["Al", 0.003, 0.5861, 0.5343], ["O", 0.4518, 0.9011, 0.8597], ["O", 0.5867, 0.2449, 0.3374], ["O", 0.1868, 0.7948, 0.6596], ["Al", 0.9109, 0.0278, 0.4169], ["O", 0.8637, 0.7635, 0.5524], ["O", 0.6986, 0.6238, 0.4603], ["Al", 0.5454, 0.9765, 0.4382], ["O", 0.9105, 0.4374, 0.5615], ["Al", 0.8957, 0.1836, 0.751], ["Al", 0.5537, 0.7058, 0.7948], ["Al", 0.3858, 0.7684, 0.3867], ["O", 0.6751, 0.7789, 0.5243], ["Hf", 0.3968, 0.1838, 0.7562], ["O", 0.5082, 0.8479, 0.6765], ["O", 0.3086, 0.3051, 0.4153], ["Al", 0.6959, 0.198, 0.3426], ["Al", 0.7659, 0.6234, 0.5183], ["Al", 0.093, 0.4406, 0.4838], ["Al", 0.6697, 0.9675, 0.3467], ["Al", 0.7536, 0.312, 0.5684], ["O", 0.6178, 0.7876, 0.7346], ["Al", 0.5393, 0.9629, 0.6326], ["O", 0.0469, 0.9141, 0.2264], ["O", 0.6266, 0.8561, 0.3002], ["O", 0.873, 0.8404, 0.719], ["O", 0.785, 0.345, 0.7059], ["Hf", 0.5318, 0.3453, 0.5758], ["O", 0.4982, 0.0811, 0.4663], ["Al", 0.6802, 0.7463, 0.3105], ["H", 0.0086, 0.0832, 0.243], ["H", 0.1157, 0.3609, 0.2448], ["H", 0.1288, 0.9253, 0.2329], ["H", 0.5039, 0.8018, 0.2031], ["H", 0.0903, 0.3994, 0.8998], ["H", 0.2371, 0.6137, 0.8293], ["H", 0.8342, 0.4387, 0.8702], ["H", 0.4116, 0.8185, 0.8744]]}, "structure_after_r2scan": {"lattice_angstrom": [[12.271, 0.0, 0.0], [-6.135, 10.627, 0.0], [0.0, 0.0, 26.987]], "sites_fractional": [["Mo", 0.1763, 0.6234, 0.0552], ["Te", 0.8426, 0.2865, 0.9891], ["Te", 0.8435, 0.288, 0.1216], ["Mo", 0.3458, 0.958, 0.0533], ["Te", 0.0103, 0.6217, 0.988], ["Te", 0.0101, 0.6228, 0.1221], ["Mo", 0.177, 0.123, 0.055], ["Te", 0.8444, 0.7898, 0.988], ["Te", 0.8453, 0.7889, 0.1224], ["Mo", 0.3468, 0.4559, 0.0563], ["Te", 0.0096, 0.1219, 0.9883], ["Te", 0.0109, 0.1219, 0.1223], ["Mo", 0.5092, 0.7873, 0.0555], ["Te", 0.1806, 0.4568, 0.9905], ["Te", 0.1776, 0.4562, 0.122], ["Mo", 0.5109, 0.2881, 0.0548], ["Te", 0.1765, 0.9564, 0.9878], ["Te", 0.1795, 0.956, 0.1202], ["Mo", 0.6792, 0.6238, 0.055], ["Te", 0.3444, 0.2898, 0.9886], ["Te", 0.3447, 0.2873, 0.1222], ["Mo", 0.8444, 0.9549, 0.0556], ["Te", 0.511, 0.6218, 0.9886], ["Te", 0.5135, 0.6226, 0.122], ["Mo", 0.6757, 0.1208, 0.0552], ["Te", 0.3438, 0.7882, 0.9883], ["Te", 0.3422, 0.7919, 0.1208], ["Mo", 0.8449, 0.4555, 0.055], ["Te", 0.5131, 0.1239, 0.9871], ["Te", 0.5097, 0.1214, 0.1216], ["Mo", 0.01, 0.7883, 0.0548], ["Te", 0.6782, 0.4561, 0.9885], ["Te", 0.6779, 0.4554, 0.1213], ["Mo", 0.0105, 0.2878, 0.0552], ["Te", 0.6761, 0.9531, 0.9891], ["Te", 0.6764, 0.9543, 0.1221], ["O", 0.3061, 0.1117, 0.3597], ["O", 0.287, 0.8638, 0.5226], ["O", 0.7347, 0.0849, 0.8725], ["Al", 0.1361, 0.6349, 0.6553], ["Al", 0.8766, 0.2829, 0.4234], ["O", 0.958, 0.0553, 0.2742], ["O", 0.8345, 0.0206, 0.3613], ["O", 0.5207, 0.3219, 0.4351], ["Al", 0.8864, 0.9888, 0.7031], ["O", 0.8088, 0.2194, 0.5879], ["O", 0.7572, 0.5876, 0.7233], ["Al", 0.9135, 0.6302, 0.7208], ["O", 0.4573, 0.3882, 0.7323], ["O", 0.2886, 0.093, 0.5065], ["O", 0.6208, 0.6196, 0.7796], ["O", 0.8266, 0.9916, 0.646], ["Al", 0.6987, 0.588, 0.3972], ["Al", 0.4689, 0.7509, 0.2838], ["O", 0.6323, 0.6664, 0.6685], ["Hf", 0.8756, 0.246, 0.8554], ["O", 0.4638, 0.5564, 0.4475], ["O", 0.689, 0.7249, 0.3784], ["Al", 0.4072, 0.94, 0.8008], ["O", 0.4021, 0.976, 0.6197], ["O", 0.9763, 0.31, 0.7096], ["O", 0.7455, 0.3042, 0.4425], ["Al", 0.1956, 0.8706, 0.7194], ["Al", 0.031, 0.8506, 0.561], ["O", 0.6074, 0.9217, 0.4813], ["Al", 0.5768, 0.6007, 0.6105], ["O", 0.1413, 0.6036, 0.5069], ["O", 0.4242, 0.742, 0.2234], ["Al", 0.0682, 0.2659, 0.672], ["O", 0.3557, 0.3427, 0.3089], ["Al", 0.2702, 0.5624, 0.7574], ["Al", 0.136, 0.2503, 0.4278], ["Al", 0.1559, 0.9963, 0.3765], ["Al", 0.8546, 0.901, 0.5206], ["Al", 0.8122, 0.0743, 0.5979], ["O", 0.2423, 0.1885, 0.7806], ["O", 0.8111, 0.78, 0.2827], ["Al", 0.6134, 0.4823, 0.7563], ["O", 0.233, 0.3355, 0.6637], ["O", 0.3156, 0.499, 0.3532], ["O", 0.0285, 0.949, 0.514], ["O", 0.6586, 0.3153, 0.6197], ["O", 0.2535, 0.6948, 0.6057], ["O", 0.525, 0.6366, 0.2926], ["O", 0.1922, 0.9543, 0.4356], ["Al", 0.6541, 0.241, 0.6774], ["Al", 0.5755, 0.8496, 0.54], ["O", 0.5594, 0.4816, 0.3628], ["O", 0.4127, 0.7348, 0.5271], ["Al", 0.5936, 0.2512, 0.467], ["O", 0.1735, 0.9584, 0.5925], ["O", 0.2694, 0.8284, 0.7691], ["Al", 0.3431, 0.4226, 0.711], ["Al", 0.4341, 0.3942, 0.4601], ["O", 0.9929, 0.2109, 0.8054], ["O", 0.6326, 0.9684, 0.5853], ["Al", 0.5151, 0.7153, 0.6799], ["O", 0.1243, 0.1852, 0.4882], ["Al", 0.2542, 0.1121, 0.5673], ["O", 0.1746, 0.4087, 0.445], ["Al", 0.3435, 0.6346, 0.5798], ["O", 0.8648, 0.2882, 0.3588], ["O", 0.8245, 0.3864, 0.8491], ["Al", 0.7845, 0.376, 0.7796], ["O", 0.8079, 0.5413, 0.396], ["O", 0.4105, 0.0816, 0.8022], ["Al", 0.6271, 0.9538, 0.7258], ["O", 0.1631, 0.5781, 0.8117], ["O", 0.1662, 0.5983, 0.7187], ["O", 0.6422, 0.3135, 0.5271], ["O", 0.8225, 0.9028, 0.4547], ["O", 0.0888, 0.25, 0.3618], ["O", 0.4931, 0.6866, 0.6085], ["O", 0.9713, 0.4399, 0.4463], ["O", 0.2753, 0.0343, 0.7069], ["O", 0.5581, 0.9669, 0.7815], ["O", 0.0344, 0.3309, 0.5305], ["O", 0.7913, 0.0346, 0.739], ["Al", 0.1439, 0.0513, 0.4723], ["O", 0.7377, 0.1149, 0.302], ["Al", 0.115, 0.6587, 0.7703], ["O", 0.2222, 0.3941, 0.7564], ["Al", 0.9514, 0.4387, 0.6953], ["O", 0.3722, 0.875, 0.4346], ["O", 0.05, 0.9091, 0.3332], ["O", 0.3682, 0.7608, 0.3256], ["O", 0.4992, 0.1953, 0.6943], ["O", 0.9344, 0.1827, 0.4378], ["O", 0.9391, 0.5215, 0.7621], ["O", 0.6402, 0.0894, 0.6771], ["O", 0.0325, 0.1412, 0.7169], ["Hf", 0.4503, 0.2755, 0.3611], ["Al", 0.3789, 0.0864, 0.6548], ["Al", 0.615, 0.951, 0.8442], ["O", 0.4337, 0.359, 0.5223], ["O", 0.6586, 0.55, 0.5696], ["Al", 0.129, 0.2301, 0.7734], ["O", 0.6363, 0.0747, 0.3871], ["O", 0.3094, 0.6544, 0.4314], ["O", 0.0047, 0.225, 0.6121], ["O", 0.2703, 0.4765, 0.5702], ["Al", 0.4538, 0.5028, 0.3273], ["O", 0.0709, 0.0645, 0.4128], ["O", 0.0262, 0.3343, 0.8974], ["O", 0.9688, 0.5846, 0.6696], ["O", 0.5559, 0.8451, 0.3959], ["Hf", 0.9256, 0.1779, 0.3163], ["O", 0.8059, 0.2432, 0.7862], ["O", 0.8735, 0.5772, 0.4983], ["Al", 0.2906, 0.3669, 0.6014], ["Hf", 0.6326, 0.763, 0.4476], ["Al", 0.3247, 0.9821, 0.4748], ["O", 0.0556, 0.4581, 0.6391], ["O", 0.633, 0.3634, 0.7813], ["Al", 0.2411, 0.842, 0.5943], ["O", 0.3798, 0.5794, 0.7026], ["O", 0.8928, 0.0508, 0.5462], ["O", 0.4544, 0.4394, 0.6195], ["O", 0.3869, 0.1873, 0.606], ["Al", 0.721, 0.7193, 0.7256], ["Al", 0.8498, 0.4807, 0.4435], ["Al", 0.2971, 0.741, 0.4876], ["O", 0.1923, 0.2115, 0.5772], ["Al", 0.318, 0.5168, 0.4189], ["Al", 0.0524, 0.1946, 0.5447], ["Al", 0.2161, 0.3474, 0.3239], ["Al", 0.9636, 0.8998, 0.2822], ["Al", 0.9793, 0.3517, 0.5893], ["O", 0.066, 0.7309, 0.57], ["O", 0.6306, 0.8217, 0.843], ["O", 0.1001, 0.327, 0.2775], ["O", 0.0504, 0.7559, 0.7474], ["O", 0.3936, 0.6477, 0.7976], ["Al", 0.0027, 0.5941, 0.5361], ["O", 0.4521, 0.9108, 0.8611], ["O", 0.5884, 0.2525, 0.3378], ["O", 0.1865, 0.8032, 0.6614], ["Al", 0.9112, 0.0345, 0.418], ["O", 0.8643, 0.7723, 0.5535], ["O", 0.6981, 0.6313, 0.4625], ["Al", 0.5453, 0.9829, 0.4389], ["O", 0.9113, 0.445, 0.5631], ["Al", 0.8928, 0.1908, 0.7534], ["Al", 0.5539, 0.7137, 0.7973], ["Al", 0.3855, 0.7756, 0.3873], ["O", 0.6753, 0.7877, 0.5261], ["Hf", 0.3951, 0.1921, 0.7575], ["O", 0.5079, 0.8558, 0.6784], ["O", 0.3086, 0.3178, 0.4169], ["Al", 0.6979, 0.2056, 0.3434], ["Al", 0.7662, 0.6313, 0.5204], ["Al", 0.0917, 0.4484, 0.4853], ["Al", 0.6714, 0.9757, 0.3474], ["Al", 0.754, 0.32, 0.5705], ["O", 0.6162, 0.7947, 0.7366], ["Al", 0.5399, 0.9714, 0.6346], ["O", 0.0419, 0.9295, 0.2255], ["O", 0.6279, 0.8632, 0.3015], ["O", 0.8707, 0.8476, 0.7206], ["O", 0.7845, 0.3526, 0.7084], ["Hf", 0.5324, 0.3535, 0.5775], ["O", 0.4983, 0.0878, 0.4676], ["Al", 0.6819, 0.7543, 0.3128], ["H", 0.0039, 0.0775, 0.243], ["H", 0.1151, 0.3588, 0.2441], ["H", 0.1198, 0.9294, 0.2248], ["H", 0.4769, 0.7301, 0.2002], ["H", 0.1107, 0.3937, 0.8876], ["H", 0.2343, 0.6227, 0.8337], ["H", 0.8307, 0.4469, 0.8732], ["H", 0.4089, 0.8775, 0.892]]}, "definitions": "The barrier for holes is the channel's valence edge less the insulator's, and that for electrons is the insulator's conduction edge less the channel's. By our own rule, the glass's valence edge passes over one filled level for every 20 anions, which in oxides usually puts it 0.2 to 0.7 eV under the highest, and with nitrogen can put it further. Its conduction edge passes over up to as many empty levels that are spread over fewer than ten atoms.", "run_times": ["r²SCAN and HSE06 on the channel in our DFT code, 2 runs (3 to 12 atoms): 17 to 235 s each on 16 vCPUs (AMD EPYC, Intel Xeon).", "melt, quench and vibrations of the glass with PET-MAD, 6 runs (120 atoms): 1,011 to 3,952 s each on 4 vCPUs (AMD EPYC, Intel Xeon).", "r²SCAN relaxation of the glass in our DFT code, 6 runs (120 atoms): 106 to 282 s each on 16 vCPUs (AMD EPYC, Intel Xeon).", "levels of the glass in our DFT code, once with HSE06 and twice with dielectric-dependent PBE0, 6 runs (120 atoms): 231 to 403 s each on 16 vCPUs (AMD EPYC, Intel Xeon).", "melt and quench of the film with PET-MAD, 16 runs (175 atoms): 2,437 to 3,177 s each on 4 vCPUs (AMD EPYC).", "relaxation of the sheet on the film with PET-MAD and D3, 16 runs (211 atoms): 517 to 1,259 s each on 4 vCPUs (AMD EPYC).", "r²SCAN+rVV10 relaxation of the stack in our DFT code, 16 runs (211 atoms): 103 to 193 s each on 16 vCPUs (AMD EPYC, Intel Xeon)."]}